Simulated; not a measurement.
{"formula": "In4Te3", "space_group": "Pnnm", "property": "orbital make-up of the electronic states", "method": {"name": "r²SCAN+rVV10, with Löwdin's projections of the states", "program": "our DFT code", "known_error": "In our tests on 61 crystals, our DFT code and VASP agreed within 0.05 eV on a centre and 1 point on a share nine times in ten, but another choice of orbitals often changes a share by 10 to 60% of itself, and typically moves a centre by 0.1 eV, or by 0.3 for an early metal's d and 0.7 for a metal's p."}, "notes": ["Our DFT code projects the states on free atoms' orbitals, made orthogonal by Löwdin's method, and our own script averages over energy, so counts and shares are approximate.", "A shell's centre is the mean energy of the middle 80% of its filled states, over all its element's atoms, and its marks are the means around their 10% and 90% points. Its count includes its share of the bonds, so a formally empty shell has one too.", "Energies are from the valence-band top, and states are counted down to −17 eV. A shell may have gaps between its marks, so its centre is a mean and needn't be a level. Weight in a distant band can pull a mark far out, and the centre too.", "The shares of the highest filled and the lowest empty state are means over any states that are degenerate with them. Those within 0.3 eV can differ, since a flatter band nearby can outweigh that state.", "The rest of the states lies in shells that aren't named, such as most elements' outer s, or in no orbital, as between the atoms.", "These states are calculated without spin–orbit coupling, which would split In 5p and Te 5p, and could mix or swap the make-up of the band edges.", "The remaining notes are on the crystal's structure and ground state.", "The ground state's band edges weren't searched for again with spin–orbit coupling, so its gap with that may be too wide. The ground state's two gaps alone don't show whether spin–orbit coupling has inverted the bands."], "caution": "The crystal's structure or ground state is in some doubt; see the notes after the results.", "values": {"filled_shells": {"In 5s": {"electrons_per_atom": 1.3, "centre_eV": -4.96, "lower_mark_eV": -8.3, "upper_mark_eV": -1.2}, "In 5p": {"electrons_per_atom": 1.6, "centre_eV": null, "lower_mark_eV": null, "upper_mark_eV": -1.2}, "Te 5s": {"electrons_per_atom": 1.7, "centre_eV": -11.32, "lower_mark_eV": -12.1, "upper_mark_eV": -7.7}, "Te 5p": {"electrons_per_atom": 4.3, "centre_eV": -2.8, "lower_mark_eV": -5.6, "upper_mark_eV": -1.1}}, "shares_within_0.3_eV_of_the_valence_band_top_percent": {"Te 5p": 51, "In 5s": 28, "In 5p": 17, "Te 5s": 2, "the rest": 2}, "shares_within_0.3_eV_of_the_conduction_band_bottom_percent": {"In 5s": 43, "In 5p": 25, "Te 5p": 22, "Te 5s": 6, "the rest": 3}, "shares_of_the_highest_filled_state_percent": {"Te 5p": 43, "In 5s": 31, "In 5p": 19, "Te 5s": 4, "the rest": 2}, "shares_of_the_lowest_empty_state_percent": {"In 5s": 36, "In 5p": 31, "Te 5p": 19, "Te 5s": 13, "the rest": 2}}, "structure": {"cell": {"a": 12.839, "b": 15.715, "c": 4.454}, "sites": [["In", "4g", 0.0257, 0.1852, 0], ["In", "4g", 0.1064, 0.4293, 0], ["In", "4g", 0.1455, 0.0376, 0], ["In", "4g", 0.1554, 0.7145, 0], ["Te", "4g", 0.3525, 0.4241, 0], ["Te", "4g", 0.3598, 0.0961, 0], ["Te", "4g", 0.3628, 0.7759, 0]], "relaxed_in": "r²SCAN+rVV10", "starting_structure": "a measured one from the Crystallography Open Database"}, "ground_state": {"method": "r²SCAN+rVV10", "program": "our DFT code", "energy_above_hull_meV_per_atom": 0, "magnetic_order": "none"}, "notes_on_the_results": {"notes": ["Part of In 5p lies far down, among the s bands, which pull its lower mark down to −11.2 eV, and can pull its centre too, which comes out at −3.94 eV, so neither is given as a value.", "The remaining notes are on the crystal's structure and ground state.", "In r²SCAN+rVV10, a gap as narrow as this crystal's is often half the real one, or less."]}, "run_times": {"this_property": ["Our DFT code, r²SCAN+rVV10 single point with density of states (28 atoms, 63 k-points, 260-point k-mesh for the density of states): 4.8 min on 16 vCPUs (AMD EPYC)."]}}